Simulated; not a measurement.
{"formula": "Ca2MgSn2", "space_group": "P4/mbm", "property": "relaxed structure and formation energy", "method": {"name": "r²SCAN", "program": "dft", "known_error": "On alloys and other crystals with few anions or none in our tests, it missed measured formation enthalpies by 0.05 eV per atom and volumes by 1.5% on average. Its competing phases and elements may have used any of our builds. Put on one zero, their energies agreed within 0.13 meV per atom in nine of ten, but about one magnetic run in fifty ended in another state."}, "notes": ["A learned potential took the relaxation's first steps, and DFT finished it. No distortion of lower symmetry was looked for, except any that an order of spins or orbitals brings, so the crystal may be unstable against one.", "The values with spin–orbit coupling rest on a further run, with no atom moved and the spins started along c. All the others leave it out.", "The hull is built from a list of measured and predicted phases of these elements, in the same method. Most of those were relaxed by a learned potential and then loosely by DFT, which in a few left the potential's cell as it was.", "The states at the Fermi level are averaged over about 0.1 eV.", "The formation energy is relative to fcc Ca, hcp Mg and grey Sn.", "Our list of phases has no other structure of this formula, so none was compared.", "r²SCAN puts grey tin, the reference for Sn, about 0.1 eV per atom too far below white tin, the metal (against the real difference in Mehl et al., arXiv:2010.07168). So a metal's formation energy can be about 0.1 eV too high for each Sn atom, as our fit to measured intermetallics also finds, with a wide scatter. That changes its energy above the hull only where elemental Sn is a competing phase."], "caution": "Some of these results are doubtful; see the notes after them.", "structure": {"cell": {"a": 7.71, "c": 4.813}, "sites": [["Ca", "4g", 0.1681, 0.6681, 0], ["Mg", "2b", 0, 0, 0.5], ["Sn", "4h", 0.3661, 0.8661, 0.5]], "relaxed_in": "r²SCAN", "before_relaxation": {"source": "a calculated one from the Alexandria database", "space_group": "P4/mbm", "cell": {"a": 7.73, "c": 4.829}, "sites": [["Ca", "4g", 0.1674, 0.6674, 0], ["Mg", "2b", 0, 0, 0.5], ["Sn", "4h", 0.365, 0.865, 0.5]]}}, "values": {"formation_energy_eV_per_atom": -0.607, "energy_above_hull_meV_per_atom": 82, "cohesive_energy_eV_per_atom": 3.09, "band_gap_eV": 0.0, "states_at_fermi_level_per_eV_per_atom": 0.33, "unenhanced_sommerfeld_coefficient_mJ_per_K2_per_mol_of_atoms": 0.79, "density_g_per_cm3": 3.97, "volume_Å3_per_atom": 28.61, "magnetic_order": "ferromagnetic", "kind_of_order_is_decided_in_this_method": true, "net_moment_μB_per_formula_unit": 0.34, "formation_energy_with_spin_orbit_eV_per_atom": -0.609, "band_gap_with_spin_orbit_eV": 0.0, "states_at_fermi_level_with_spin_orbit_per_eV_per_atom": 0.33, "dimensions_of_bonding": 3, "is_polar": false, "nearest_neighbours_Å": {"Sn–Sn": 2.92, "Mg–Sn": 3.01, "Ca–Sn": 3.23}, "neighbours": {"Ca": "6 Sn (2 at 3.23 and 4 at 3.36 Å), 5 Ca (1 at 3.67 and 4 at 4.06 Å) and 4 Mg at 3.74 Å", "Mg": "4 Sn at 3.01 Å and 8 Ca at 3.74 Å", "Sn": "1 Sn at 2.92 Å, 2 Mg at 3.01 Å and 6 Ca (2 at 3.23 and 4 at 3.36 Å)"}, "lowest_mixture_of_other_formulas": [{"formula": "CaMgSn", "space_group": "Pnma", "share_of_atoms": 0.6, "formation_energy_eV_per_atom": -0.65, "structure_is_from": "the Materials Project"}, {"formula": "CaSn", "space_group": "Cmcm", "share_of_atoms": 0.4, "formation_energy_eV_per_atom": -0.75, "structure_is_from": "the Materials Project"}], "energy_above_that_mixture_meV_per_atom": 82}, "notes_on_the_results": {"notes": ["DFT often gives a metal weak moments that the real one lacks, so this one's may not be real."]}, "run_times": {"relaxation_and_ground_state": ["The learned potential PET-MAD, first guess at the structure, which DFT may not use (10 atoms): 17 s on 4 vCPUs (AMD EPYC).", "r²SCAN single point, 8 runs (10 atoms): from 8 s (128 k-points, light settings) to 40 s (128 k-points, spin-polarised, light settings) on 4 vCPUs (AMD EPYC), summing to 2.5 min.", "r²SCAN single point, 4 runs (spin-polarised): from 11 s (10 atoms, 300 k-points) to 18 s (20 atoms, 64 k-points, light settings) on 16 vCPUs (AMD EPYC), summing to 51 s.", "r²SCAN relaxation, 5 runs (10 atoms): from 8 s (128 k-points, 4 steps) to 13 s (300 k-points, spin-polarised, 5 steps) on 16 vCPUs (AMD EPYC), summing to 53 s.", "r²SCAN single point with band energies (10 atoms, 300 k-points, bands at 98 k-points, spin-polarised): 20 s on 16 vCPUs (AMD EPYC).", "r²SCAN single point with density of states (10 atoms, 64 k-points, 512-point k-mesh for the density of states, spin-polarised): 13 s on 16 vCPUs (AMD EPYC).", "r²SCAN+SOC single point with density of states (10 atoms, 64 k-points, 512-point k-mesh for the density of states): 38 s on 16 vCPUs (AMD EPYC).", "Together these used 58 vCPU-minutes."]}}